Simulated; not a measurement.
{"formula": "CsAu2AsSe4", "space_group": "I222", "property": "orbital make-up of the electronic states", "method": {"name": "r²SCAN+rVV10, with Löwdin's projections of the states", "program": "our DFT code", "known_error": "In our tests on 61 crystals, our DFT code and VASP agreed within 0.05 eV on a centre and 1 point on a share nine times in ten, but another choice of orbitals often changes a share by 10 to 60% of itself, and typically moves a centre by 0.1 eV, or by 0.3 for an early metal's d and 0.7 for a metal's p."}, "notes": ["Our DFT code projects the states on free atoms' orbitals, made orthogonal by Löwdin's method, and our own script averages over energy, so counts and shares are approximate.", "A shell's centre is the mean energy of the middle 80% of its filled states, over all its element's atoms, and its marks are the means around their 10% and 90% points. Its count includes its share of the bonds, so a formally empty shell has one too.", "Energies are from the valence-band top, and states are counted down to −12 eV, or −17 for Cs 5p, As 4s, As 4p and Se 4p. A shell may have gaps between its marks, so its centre is a mean and needn't be a level. Weight in a distant band can pull a mark far out, and the centre too.", "The shares of the highest filled and the lowest empty state are means over any states that are degenerate with them. Those within 0.3 eV can differ, since a flatter band nearby can outweigh that state.", "The rest of the states lies in shells that aren't named, such as most elements' outer s, or in no orbital, as between the atoms. Most metals' empty p shells aren't projected on, so their neighbours' counts and shares take in part of that weight.", "The empty d shell of Cs isn't projected on, so the other atoms' shares take in part of that weight.", "These states are calculated without spin–orbit coupling, which would split Au 5d, Cs 5p and Se 4p."], "caution": "The crystal's structure or ground state is in some doubt; see the notes after the results.", "structure": {"cell": {"a": 6.475, "b": 8.412, "c": 9.067}, "sites": [["Cs", "2a", 0, 0, 0], ["Au", "4j", 0, 0.5, 0.1667], ["As", "2c", 0, 0, 0.5], ["Se", "8k", 0.1974, 0.1692, 0.3479]], "relaxed_in": "r²SCAN+rVV10", "starting_structure": "a calculated one from the Alexandria database"}, "values": {"filled_shells": {"Cs 5p": {"electrons_per_atom": 6.0, "centre_eV": -7.84, "lower_mark_eV": -7.9, "upper_mark_eV": -7.6}, "Au 5d": {"electrons_per_atom": 9.6, "centre_eV": -3.03, "lower_mark_eV": -4.6, "upper_mark_eV": -1.5}, "As 4s": {"electrons_per_atom": 1.5, "centre_eV": -12.5, "lower_mark_eV": -15.3, "upper_mark_eV": -8.5}, "As 4p": {"electrons_per_atom": 2.9, "centre_eV": null, "lower_mark_eV": null, "upper_mark_eV": -2.6}, "Se 4p": {"electrons_per_atom": 4.5, "centre_eV": -2.63, "lower_mark_eV": -5.8, "upper_mark_eV": -0.7}}, "shares_within_0.3_eV_of_the_valence_band_top_percent": {"Se 4p": 44, "Au 5d": 29, "As 4p": 1, "the rest": 26}, "shares_within_0.3_eV_of_the_conduction_band_bottom_percent": {"Se 4p": 66, "As 4s": 19, "Au 5d": 5, "As 4p": 1, "the rest": 8}, "shares_of_the_highest_filled_state_percent": {"Se 4p": 38, "Au 5d": 28, "the rest": 33}, "shares_of_the_lowest_empty_state_percent": {"Se 4p": 66, "As 4s": 18, "Au 5d": 7, "the rest": 8}}, "ground_state": {"method": "r²SCAN+rVV10", "program": "our DFT code", "energy_above_hull_meV_per_atom": 57, "magnetic_order": "none"}, "notes_on_the_results": {"notes": ["Part of As 4p lies far down, among the s bands, which pull its lower mark down to −13.2 eV, and can pull its centre too, which comes out at −5.99 eV, so neither is given as a value.", "The highest energy at which Cs 5p holds most of the states is −7.69 eV, and the next band begins 1.60 eV above that.", "The remaining notes are on the crystal's structure and ground state.", "At its size, the gap in r²SCAN+rVV10 is typically 20 to 40% too narrow, by our tests, and can be under half the real one."]}, "run_times": {"this_property": ["Our DFT code, r²SCAN+rVV10 single point with density of states (8 atoms, 6×6×6 k-mesh, 11×11×11 k-mesh for the density of states): 51 s on 16 vCPUs (Intel Xeon)."]}}